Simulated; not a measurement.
{"formula": "Cr3Ga", "space_group": "Pm-3n", "property": "phonon-limited electrical resistivity", "method": {"name": "An attempt at harmonic phonons and their coupling to the electrons by linear response in r²SCAN, without spin–orbit coupling, and then at the Boltzmann equation, whose result our own script scales to the converged plasma energy", "program": "dft", "known_error": "In our tests it gave 0.35 to 1.6 times the measured resistivities of 37 compounds, and typically 0.85 times."}, "notes": ["The remaining notes are on the crystal's structure and ground state.", "r²SCAN puts the magnetic metals Cr, Fe and Co too low in energy beside many of their compounds, so one that has been made can seem unstable, most of all where that element is among its competing phases.", "r²SCAN can give a metal moments that are too large, or that the real one lacks, and can choose the wrong order.", "r²SCAN's large moments on Cr made several metals' volumes over 5% too large in our tests."], "caution": "Some of these results are doubtful; see the notes after them.", "values": {"resistivity_300K_microohm_cm": null}, "structure": {"cell": {"a": 4.859}, "sites": [["Cr", "6c", 0.25, 0, 0.5], ["Ga", "2a", 0, 0, 0]], "relaxed_in": "r²SCAN", "starting_structure": "a measured one from the Crystallography Open Database"}, "ground_state": {"method": "r²SCAN", "program": "dft", "energy_above_hull_meV_per_atom": 66, "magnetic_order": "antiferromagnetic"}, "notes_on_the_results": {"notes": ["No value is given. The ground state has moments, which a run in PBEsol didn't keep, and this calculation is of the crystal without them.", "The run's numbers follow all the same. They may be far off.", "The DFT code relaxed the crystal again in r²SCAN, where its volume is 17.7% smaller. Linear response gave its harmonic phonons and their coupling to the electrons, on a mesh that stands for a supercell 14 Å wide. The electrons' smearing of 0.4 eV, with which the phonons were calculated, can hide a weak charge-density wave. For the sums over the Fermi surface, the phonons and their coupling were interpolated onto a much denser mesh.", "By the Boltzmann equation, phonons give a perfect crystal 35.4 μΩ cm at 300 K.", "Carriers, in r²SCAN: a plasma energy of 3.95 eV, 0.66 states per eV per atom at the Fermi level, and a root mean square speed of 0.33 × 10⁶ m/s.", "Scattering: λ = 0.51, and λ_tr = 0.52 with each collision counted by how much it turns the current. Half of λ_tr comes from phonons under 29.9 meV. The lifetime, by Drude's formula, is 8.87 fs.", "In μΩ cm, the resistivity is 1207 λ_tr over the square of the plasma energy in eV, times 0.90 for how fully 300 K excites the phonons, and times 0.97 for the rest: the current favours the states that scatter least, and the bands change within kT of the Fermi level. With only the temperature and the phonons' excitation changed, as in Ziman's formula, it rises by 0.398% per K at 300 K, and falls to 3.21 μΩ cm at 77 K, where that formula errs high. Half of the resistivity at 77 K comes from phonons under 20.0 meV.", "The mean free path, weighted by the current, is 3.21 nm. A square wire 8 nm wide along an edge of the cubic cell would have 52.0 μΩ cm, if its walls scatter every electron diffusely. Wires in other directions may differ: in our two tests on cubic metals, they gave up to 7% more in NiAl, and about twice as much in ReO₃.", "By Drude's formula, the resistivity is scaled from the plasma energy on the Fermi surface's mesh to the converged one. The mean free path isn't scaled, and its change with the mesh isn't given. With an eighth of the points on the mesh for the Fermi surface, the resistivity comes out 3% lower, and the wire's differs by 2%. The full mesh's density of states is within 3% of the converged one. The phonons' own mesh wasn't refined. The phonons were calculated directly at none of the wavevectors that would double the primitive cell, so an instability there could be missed.", "The remaining notes are on the crystal's structure and ground state.", "Its volume ends 14% larger than in the measured structure from which it began, which is beyond the usual error.", "In its magnetic order, a distortion strains the crystal by up to 0.2% and shifts atoms by up to 0.09 Å, which is averaged out in the structure that is given."]}, "run_times": {"this_property": ["r²SCAN single point, 2 runs (8 atoms): 8 s (5×5×5 k-mesh) and 12 s (11×11×11 k-mesh) on 4 vCPUs (Intel Xeon).", "r²SCAN relaxation, 2 runs (8 atoms, 500 k-points): 8 s (2 steps) and 14 s (6 steps) on 4 vCPUs (Intel Xeon).", "r²SCAN DFPT electron–phonon coupling with its ground state, Boltzmann resistivity and Eliashberg equations (8 atoms, 6×6×6 k-mesh, 3×3×3 q-mesh, 18×18×18 fine k- and q-mesh): 6.9 min on 16 vCPUs (AMD EPYC).", "Together these used 1.9 vCPU-hours."]}}